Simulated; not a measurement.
{"formula": "InSb", "space_group": "P6_3mc", "property": "second-order optical susceptibility", "method": {"name": "r²SCAN perturbation theory to third order, for the electrons at low frequency with the ions held, on the structure from r²SCAN+rVV10", "program": "The DFT code, with our own scripts for the figures over directions", "known_error": "The error of these figures isn't known, since our tests against measurement counted no such run."}, "notes": ["The response has local fields but no excitons, and keeps r²SCAN's own gap, which is about 0.1 eV on its k-mesh, though a mesh can miss the band edges.", "The remaining notes are on the crystal's structure and ground state.", "A real form can lie above another if it is made at high pressure or temperature. DFT can also misrank two forms, as r²SCAN puts rutile above anatase, and hcp Co above bcc.", "With spin–orbit coupling a gap in r²SCAN+rVV10 is usually too narrow, so it needn't be nearer the real one than the gap without."], "caution": "Some of these results are doubtful; see the notes after them.", "values": {"powder_d_pm_per_V": null, "largest_d_with_pump_and_harmonic_polarised_alike_pm_per_V": null}, "structure": {"cell": {"a": 4.598, "c": 7.575}, "sites": [["In", "2b", "1/3", "2/3", 0], ["Sb", "2b", "1/3", "2/3", 0.3738]], "relaxed_in": "r²SCAN+rVV10", "starting_structure": "a calculated one from the Materials Project"}, "ground_state": {"method": "r²SCAN+rVV10", "program": "dft", "energy_above_hull_meV_per_atom": 9, "magnetic_order": "none"}, "notes_on_the_results": {"notes": ["This run failed a check, so its figures are only in these notes, as calculated, and aren't given as values. In r²SCAN+rVV10 the gap is only 0.13 eV, which is too small for us to rely on a response of third order. In r²SCAN+rVV10 the least direct gap is only 0.13 eV, which is too small for us to rely on a response of third order. The program's own bound on the numerical error of its third-order response, in r²SCAN, stayed over a quarter of the largest entry on the meshes that were tried.", "d = χ⁽²⁾/2 in pm/V, with x along a and z along c: d₃₃ = +1198, d₃₁ = +668, and symmetry gives the rest.", "Kurtz and Perry's root mean square over orientations, as for a powder, is 942 pm/V. With the pump and its harmonic polarised alike, d reaches 1216 pm/V, at θ = 28° from z, at any φ.", "The electrons' refractive index at low frequency is 3.856 for light polarised across c and 3.881 along it. Miller's ratio, the powder's d over the cube of the mean susceptibility of 13.9, is 0.348 pm/V.", "The k-points, the basis and the real-space grids leave an error of up to about 45% of the largest entry of χ⁽²⁾. That is the program's own bound, whose part from the k-points was 2 to 25 times the true error in our tests.", "Spin–orbit coupling, which this response leaves out, closes the crystal's calculated gap, and if it closes the real one these values don't hold.", "The remaining notes are on the crystal's structure and ground state.", "The crystal lies 9 meV per atom above another structure of this formula, a measured one (COD 1538815) in space group F-43m.", "In r²SCAN+rVV10, a gap as narrow as this crystal's is often half the real one, or less."]}, "run_times": {"this_property": ["r²SCAN DFPT Raman tensors and χ⁽²⁾ with their ground state, 2 runs (4 atoms, 1,568-point k-mesh for the field's response in a reduced basis): 15 min (196 k-points) and 24 min (75 k-points) on 16 vCPUs."]}}